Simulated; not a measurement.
{"formula": "Tl2InP2S7", "space_group": "C2/m", "property": "relaxed structure and formation energy", "method": {"name": "r²SCAN+rVV10", "program": "our DFT code"}, "notes": ["A learned potential took the relaxation's first steps, and DFT finished it. No distortion of lower symmetry was looked for, except any that an order of spins or orbitals brings, so the crystal may be unstable against one.", "The values with spin–orbit coupling rest on a further run, with no atom moved. All the others leave it out. In our tests on six compounds, our DFT code and VASP differed by 0.01 eV per atom on average in the coupling's effect on the formation energy.", "The hull is built from a list of measured and predicted phases of these elements, in the same method. Most of those were relaxed by a learned potential and then loosely by DFT, which in a few left the potential's cell as it was.", "Without spin–orbit coupling, which lowers free atoms of Tl, Pb, Bi and Po, the cohesive energy is too high.", "A label such as P1 counts that element's sites, in the structure's order.", "Our list of phases has no other structure of this formula, so none was compared.", "The gap in r²SCAN+rVV10 is typically 20 to 30% too narrow, by our tests."], "structure": {"cell": {"a": 13.88, "b": 10.687, "c": 8.488, "beta": 109.22}, "sites": [["Tl", "8j", 0.1705, 0.2023, 0.643], ["In", "4g", 0, 0.3106, 0], ["P", "4i", 0.0645, 0, 0.9444], ["P", "4i", 0.3937, 0, 0.6742], ["S", "4i", 0.0064, 0, 0.6958], ["S", "4i", 0.2753, 0, 0.4628], ["S", "4i", 0.3554, 0, 0.8944], ["S", "8j", 0.0216, 0.3391, 0.3074], ["S", "8j", 0.1492, 0.1553, 0.0415]], "relaxed_in": "r²SCAN+rVV10", "before_relaxation": {"source": "a guess, made by putting other elements into another crystal's structure, and relaxing or resizing it with learned potentials", "space_group": "C2/m", "cell": {"a": 14.348, "b": 10.703, "c": 8.611, "beta": 108.95}, "sites": [["Tl", "8j", 0.1693, 0.2112, 0.6581], ["In", "4g", 0, 0.3123, 0], ["P", "4i", 0.0612, 0, 0.9402], ["P", "4i", 0.3882, 0, 0.6831], ["S", "4i", 0.0048, 0, 0.6968], ["S", "4i", 0.2677, 0, 0.4852], ["S", "4i", 0.3597, 0, 0.9076], ["S", "8j", 0.0318, 0.339, 0.3093], ["S", "8j", 0.1433, 0.1553, 0.0338]]}}, "values": {"formation_energy_eV_per_atom": -0.513, "energy_above_hull_meV_per_atom": 0, "cohesive_energy_eV_per_atom": 3.51, "band_gap_eV": 2.07, "gap_is_direct": false, "least_direct_gap_eV": 2.15, "density_g_per_cm3": 4.53, "volume_Å3_per_atom": 24.77, "magnetic_order": "none", "formation_energy_with_spin_orbit_eV_per_atom": -0.485, "band_gap_with_spin_orbit_eV": 2.04, "least_direct_gap_with_spin_orbit_eV": 2.12, "dimensions_of_bonding": 3, "is_polar": false, "nearest_neighbours_Å": {"P–S": 2.0, "In–S": 2.54, "Tl–S": 3.19}, "neighbours": {"Tl": "9 S at 3.19 to 3.78 Å [1 more S at 4.18 Å]", "In": "6 S (2 at 2.54, 2 at 2.59 and 2 at 2.78 Å) [InS₆ octahedron, angles 76 to 100°]", "P1": "3 S (1 at 2.00 and 2 at 2.04 Å) and 1 P at 2.28 Å", "P2": "4 S (1 at 2.00, 2 at 2.06 and 1 at 2.10 Å)", "S1": "1 P at 2.00 Å and 4 Tl (2 at 3.28 and 2 at 3.78 Å)", "S2": "1 P at 2.00 Å and 4 Tl (2 at 3.26 and 2 at 3.46 Å)", "S3": "1 P at 2.10 Å, 2 In at 2.78 Å and 2 Tl at 3.49 Å", "S4 and S5": "1 P at 2.04 to 2.06 Å, 1 In at 2.54 to 2.59 Å (P–S–In 93 to 98°) and 2 Tl at 3.19 to 3.53 Å"}, "shortest_distances_of_other_pairs_Å": {"Tl–P": 3.72, "Tl–Tl": 3.92}, "lowest_mixture_of_other_formulas": [{"formula": "TlInP2S6", "space_group": "P-1", "share_of_atoms": 0.417, "formation_energy_eV_per_atom": -0.507, "structure_is_from": "OQMD"}, {"formula": "Tl2P2S6", "space_group": "Immm", "share_of_atoms": 0.312, "formation_energy_eV_per_atom": -0.418, "structure_is_from": "the Materials Project"}, {"formula": "Tl3PS4", "space_group": "Pnma", "share_of_atoms": 0.167, "formation_energy_eV_per_atom": -0.512, "structure_is_from": "the Materials Project"}, {"formula": "In2S3", "space_group": "I4_1/amd", "share_of_atoms": 0.104, "formation_energy_eV_per_atom": -0.772, "structure_is_from": "the Materials Project"}], "energy_above_that_mixture_meV_per_atom": -5}, "notes_on_the_results": {"notes": ["Through its 9 S, Tl shares faces with 2 Tl, edges with 3 Tl, 2 In and 3 P, and corners with 3 Tl, 2 In and 3 P. Through its 6 S, In shares edges with 4 Tl, 1 In and 2 P, and corners with 4 Tl and 2 P. Through its 3 S, P1 shares edges with 2 Tl, and corners with 4 Tl and 2 In. Through its 4 S, P2 shares edges with 4 Tl and 2 In, and corners with 2 Tl.", "The formation energy is relative to hcp Tl, fcc In, black P (measured enthalpies usually start from red P or else from white P, which lies higher) and orthorhombic S₈.", "No moments survive from a start with parallel spins.", "The band gap is indirect, from a point near k = (0.87, 0, −0.41) to a point near k = (0.49, 0, 0.09). The least direct gap lies at a point near k = (0.67, 0, 0.07). Here k is in the reciprocal axes of the conventional cell."], "on_the_method": {"known_error": "On compounds with a large volume per atom in our tests, it missed measured formation enthalpies by 0.06 eV per atom and volumes by 1.7% on average. Its competing phases and elements may have used any of our builds. Put on one zero, their energies agreed within 0.13 meV per atom in nine of ten, but about one magnetic run in fifty ended in another state."}}, "run_times": {"relaxation_and_ground_state": ["The learned potential PET-MAD, first guess at the structure, which DFT may not use (24 atoms): 13 s on 4 vCPUs (AMD EPYC).", "Our DFT code, r²SCAN+rVV10 single point (24 atoms, 18 k-points, spin-polarised): 7 s on 16 vCPUs (AMD EPYC).", "Our DFT code, r²SCAN+rVV10 single point (24 atoms, 12 k-points): 15 s on 4 vCPUs (Intel Xeon).", "Our DFT code, r²SCAN+rVV10 relaxation, 2 runs (24 atoms): 8 s (75 k-points, 2 steps) and 12 s (18 k-points, 8 steps) on 16 vCPUs (AMD EPYC).", "Our DFT code, r²SCAN+rVV10 single point with band energies, 3 runs (24 atoms, 18 k-points): from 12 s (bands at 41 k-points) to 21 s (bands at 70 k-points) on 16 vCPUs (AMD EPYC), summing to 45 s.", "Our DFT code, r²SCAN+rVV10+SOC single point with band energies (24 atoms, 12 k-points, bands at 11 k-points): 13 s on 16 vCPUs (AMD EPYC).", "Together these used 25 vCPU-minutes."]}}